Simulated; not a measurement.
{"formula": "NiSi3", "space_group": "P2_1/m", "property": "optical response and colour of a metal", "method": {"name": "r²SCAN", "program": "dft", "known_error": "In our tests on 21 metals, its reflectance near 633 nm missed the measured one by 4 percentage points in the median, but by 19 to 28 in copper, TiN and AuAl₂, and in an earlier test by 38 in VN."}, "notes": ["The spectrum is that of independent particles, without local fields or spin–orbit coupling. The free electrons' damping isn't calculated, but taken as 0.1 eV. The transitions between bands are smeared by 0.1 eV, and their lifetimes, which would smooth peaks and dips, are left out.", "A reflectance is a flat surface's at normal incidence, and the colour is that of its mirror reflection in daylight. They and ε are means over polarisations. The film is free-standing and has that mean ε, and the sunlight is AM1.5G. The sphere is far smaller than the wavelength, and a value for a range is a mean over photon energy. The dip is the lowest clear local minimum from 390 to 750 nm, and its place is only rough.", "The lowest plasmon is taken as the first energy at which ε₁ rises through zero with an ε₂ under 2, or under 5 if that zero is sharp. The strongest peak of energy loss can lie far higher. Over 8 eV ε₁ often grazes zero, so the plasmon can be many eV wide, and another zero could have counted. Its energy hasn't been tested against measurement."], "structure": {"cell": {"a": 3.809, "b": 3.772, "c": 7.785, "beta": 90.14}, "sites": [["Ni", "2e", 0.2475, 0.25, 0.1777], ["Si", "2e", 0.6822, 0.25, 0.6514], ["Si", "2e", 0.7508, 0.25, 0.0001], ["Si", "2e", 0.761, 0.25, 0.3486]], "relaxed_in": "r²SCAN", "starting_structure": "a calculated one from the Alexandria database"}, "values": {"unscreened_plasma_energy_of_free_electrons_eV": 4.73, "least_unscreened_plasma_energy_over_polarisations_eV": 4.13, "polarisation_of_plasmon_and_onset": "in the direction in which the crystal conducts best", "lowest_plasmon_eV": 19.78, "interband_onset_eV": null, "reflectance_percent": {"450 nm": 62, "550 nm": 56, "633 nm": 54, "650 nm": 54}, "permittivity_at_633_nm": {"ε1": 7.8, "ε2": 23}, "dip_in_reflectance": {"wavelength_nm": 580, "reflectance_percent": 53}, "interband_ε2": {"0.5 eV": 59, "0.75 eV": 44, "1 eV": 39, "1.25 eV": 31, "1.5 eV": 24, "2 eV": 23, "3 eV": 23, "5 eV": 12}, "colour_CIELAB": {"L*": 80, "a*": -2, "b*": -5, "C*": 5}, "sunlight_absorbed_by_an_opaque_piece_percent": 40, "daylight_through_a_10_nm_film_percent": 15, "width_of_hyperbolic_range_eV": 0.0, "absorption_of_a_small_sphere_in_water_um2_per_um3": {"400 to 700 nm": 9.3, "700 to 1350 nm": 4.3}, "mean_interband_ε2_from_800_to_2500_nm": 38}, "ground_state": {"method": "r²SCAN", "program": "dft", "energy_above_hull_meV_per_atom": 127, "magnetic_order": "none"}, "notes_on_the_results": {"notes": ["The free electrons' plasma energy is 4.73 eV (5.2 along b, 4.8 at 29° from c and 4.1 at 29° from a). The plasmon is given for light polarised in the direction in which the crystal conducts best. That polarisation's ε₁ first rises through zero at 2.07 eV, but with an ε₂ of 18 that is too damped to count as a plasmon. The lowest zero that is sharp, or has little loss, is the plasmon at 19.78 eV.", "Up to 8 eV, the mean ε₂ of the transitions between bands has a local peak of 34 at 2.4 eV. For light polarised in the direction in which the crystal conducts best, the ε₂ of the transitions between bands is already over 1 at 0.3 eV, the lowest energy that is looked at, so no onset is given. A clear window, in which it stays under 1 just above the plasmon, is looked for only where the plasmon lies under 5 eV.", "At 633 nm, by axis, ε is −2.8 + 18i along b, 8.0 + 33i along a and 18 + 18i along c. Depending on the polarisation, the reflectance runs from 48 to 58%, a contrast of 11 points by the unrounded values.", "The absorption of a small sphere of it in water has no strong, clear peak between 0.5 and 5 eV, but rises to 47 μm² per μm³ by 5 eV. The sphere's plasmon needs ε₁ near −3.5 and a small ε₂.", "From 0.91 eV to 2.06 eV, ε₁ is negative for one polarisation and positive for another, and that is the widest of several such stretches. But to count as hyperbolic it has to be larger in size than ε₂ in both, and no such range is 0.05 eV wide. Within that stretch it comes nearest at 1.43 eV, where ε is −25 + 33i along b and 19 + 26i at 19° from a."]}, "run_times": {"this_property": ["r²SCAN single point with independent-particle optics (8 atoms, 504 k-points, 46 empty bands): 40 min on 4 vCPUs (AMD EPYC)."]}}